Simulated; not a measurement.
{"formula": "SrMg5Ga2", "space_group": "Immm", "property": "optical response and colour of a metal", "method": {"name": "r²SCAN", "program": "dft", "known_error": "In our tests on 21 metals, its reflectance near 633 nm missed the measured one by 4 percentage points in the median, but by 19 to 28 in copper, TiN and AuAl₂, and in an earlier test by 38 in VN."}, "notes": ["The spectrum is that of independent particles, without local fields or spin–orbit coupling. The free electrons' damping isn't calculated, but taken as 0.1 eV. The transitions between bands are smeared by 0.1 eV, and their lifetimes, which would smooth peaks and dips, are left out.", "A reflectance is a flat surface's at normal incidence, and the colour is that of its mirror reflection in daylight. They and ε are means over polarisations. The film is free-standing and has that mean ε, and the sunlight is AM1.5G. The sphere is far smaller than the wavelength, and a value for a range is a mean over photon energy.", "The lowest plasmon is taken as the first energy at which ε₁ rises through zero with an ε₂ under 2, or under 5 if that zero is sharp. The strongest peak of energy loss can lie far higher. Over 8 eV ε₁ often grazes zero, so the plasmon can be many eV wide, and another zero could have counted. Its energy hasn't been tested against measurement."], "structure": {"cell": {"a": 4.436, "b": 8.226, "c": 10.525}, "sites": [["Sr", "2a", 0, 0, 0], ["Mg", "2d", 0.5, 0, 0.5], ["Mg", "8l", 0, 0.1823, 0.3413], ["Ga", "4j", 0.5, 0, 0.2403]], "relaxed_in": "r²SCAN", "starting_structure": "a calculated one from the Alexandria database"}, "values": {"unscreened_plasma_energy_of_free_electrons_eV": 4.55, "least_unscreened_plasma_energy_over_polarisations_eV": 4.44, "polarisation_of_plasmon_and_onset": "none, as they are those of the mean ε", "lowest_plasmon_eV": 11.37, "interband_onset_eV": null, "reflectance_percent": {"450 nm": 68, "550 nm": 64, "633 nm": 65, "650 nm": 64}, "permittivity_at_633_nm": {"ε1": -8.7, "ε2": 28}, "interband_ε2": {"0.5 eV": 32, "0.75 eV": 24, "1 eV": 21, "1.25 eV": 24, "1.5 eV": 32, "2 eV": 27, "3 eV": 12, "5 eV": 2.2}, "plasmonic_quality_−ε1/ε2_at_633_nm": 0.31, "colour_CIELAB": {"L*": 84, "a*": 1, "b*": -2, "C*": 3}, "sunlight_absorbed_by_an_opaque_piece_percent": 36, "daylight_through_a_10_nm_film_percent": 18, "width_of_hyperbolic_range_eV": 0.0, "absorption_of_a_small_sphere_in_water_um2_per_um3": {"400 to 700 nm": 12, "700 to 1350 nm": 4.6}, "mean_interband_ε2_from_800_to_2500_nm": 25}, "ground_state": {"method": "r²SCAN", "program": "dft", "energy_above_hull_meV_per_atom": 0, "magnetic_order": "none"}, "notes_on_the_results": {"notes": ["The free electrons' plasma energy is 4.55 eV (4.4 along a, 4.6 along b and 4.7 along c). The mean ε₁ first rises through zero at 1.05 eV, but with an ε₂ of 23 that is too damped to count as a plasmon. The lowest zero that is sharp, or has little loss, is the plasmon at 11.37 eV.", "Up to 8 eV, the mean ε₂ of the transitions between bands has a local peak of 39 at 1.6 eV. It is already over 1 at 0.3 eV, the lowest energy that is looked at, so no onset is given. A clear window, in which it stays under 1 just above the plasmon, is looked for only where the plasmon lies under 5 eV.", "At 633 nm, by axis, ε is −8.1 + 31i along a, −16 + 31i along b and −2.2 + 23i along c. Depending on the polarisation, it reflects 65% along a, 71% along b and 58% along c, a contrast of 13 points.", "The absorption of a small sphere of it in water has no strong, clear peak between 0.5 and 5 eV, but rises to 199 μm² per μm³ by 5 eV. The sphere's plasmon needs ε₁ near −3.5 and a small ε₂.", "From 0.98 eV to 1.13 eV, ε₁ is negative for one polarisation and positive for another, and that is the widest of several such stretches. But to count as hyperbolic it has to be larger in size than ε₂ in both, and no such range is 0.05 eV wide. Within that stretch it comes nearest at 1.03 eV, where ε is −2.9 + 21i along a, 3.5 + 22i along b and −2.7 + 26i along c."]}, "run_times": {"this_property": ["r²SCAN single point with independent-particle optics (8 atoms, 320 k-points, 80-point k-mesh for the optics, 103 bands, k·p interpolation between the k-points): 87 s on 4 vCPUs (AMD EPYC)."]}}